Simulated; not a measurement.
{"property": "capture of carriers at a defect's level", "host": "germanium", "formula": "Ge", "space_group": "Fd-3m", "defect": "N on a site of Ge", "symbol": "N_Ge", "level": "(0/-1)", "series": ["Capture at the levels of N_Ge in germanium", "Capture at the (0/-1) level of N_Ge in germanium, alone and with a neighbouring defect", "Capture at the (0/-1) level of defects on a site of Ge in germanium", "Capture at the (0/-1) level of N on a group-IV site, in several hosts"], "method": "Every value is calculated by DFT, and not measured, in our plane-wave PAW DFT code. Each is under its method's name: the screened hybrid HSE06; DD-r²SCAN, which is r²SCAN with a share of 1/ε∞ = 0.065 of unscreened exact exchange; the middle-range hybrid HISS; or plain r²SCAN, whose gap is too narrow. The cell has 216 sites, on the measured lattice (at 298 K, doi:10.1107/S0021889875010965), with a shifted 2×2×2 k-mesh and smooth cutoffs centred on 480 eV (HSE06 and HISS) and 510 eV (DD-r²SCAN and r²SCAN). The defect's runs and the band edges take large frozen cores for Ge. Each charge's start came from a search of many sites, shapes and spins in r²SCAN and HSE06, on an earlier build. HSE06 relaxed those starts. To find two states that a downhill path joins, one charge's structure is then given the other charge and relaxed. Each method relaxed both states at those spins, and followed each along the line through the minima, with closed shells kept unpolarised. Lower electronic states were searched for at both minima's structures, and not at the other points. The points take a looser SCF tolerance than the default, which moved a test's energy by under 0.2 meV. Where the carrier leaves its orbital on the defect, the difference of the two curves is extended as a straight line. Levels have Kumagai and Oba's correction (Phys. Rev. B 89, 195205), and count from that method's own band edges. Cross-sections follow Alkauskas, Yan and Van de Walle (Phys. Rev. B 90, 075202), on each method's anharmonic curves. All take HSE06's electron–phonon coupling with the bands within 26 meV of the edge, uncorrected for the cell's charge, and a point charge's Sommerfeld factor at HSE06's harmonic mean mass. That analysis is by our own code. There is no spin–orbit coupling, dispersion term, vibrational entropy or narrowing of the gap by vibrations.", "lab_check": {"result": "This kind missed most of the marks that were set before it was compared with measurements. Only its levels passed. The figures are HSE06's, mostly for Si, Ge and GaN, and no gate oxide or silicon nitride was checked.", "levels": "Passed in HSE06 and DD-r²SCAN, and missed in the other two. 55 of 57 were found, and missed by 0.13 eV on average (10% of the gap), and by up to 0.67. DD-r²SCAN's missed by 0.13, HISS's by 0.18 and r²SCAN's by 0.28. Differences within a host missed by 0.14 eV, which is 90% of their mean size, though those over 0.2 eV had the right sign in 93% of pairs. The only three in oxides (Ga₂O₃ and ZnO) were all about 0.4 eV too shallow (34 to 71% of their depth). HSE06's gaps of GaN and AlN are 8% too narrow, and the other hybrids' 5 to 16% too wide. Oxides' gaps may be further off.", "relaxation_energies": "Missed. 20 were too large by 0.17 eV on average (53% of the measured mean), as an offset and not a factor, and the other hybrids' were larger still. In GaN about 0.07 eV of that comes from how the measured ones are defined. Changes within a host were good to 28%, and those over 0.1 eV had the right sign in 96% of pairs. Ten phonon energies were 37% too low, largely as they leave out the ions beyond the cell.", "light": "Missed. All 16 energies were too low, by 0.45 eV on average (17%; DD-r²SCAN's missed by 12% and HISS's by 11%) and by up to 1.3 in ZnO, though changes over 0.2 eV within a host all had the right sign. Ten widths in GaN were within 11% on average, but their order was unreliable.", "cross_sections": "Missed badly. 30 of 44 got a value. The 16 that release under three times their relaxation energy were off by a median factor of 10, and by up to 10⁵. The other 14 were off by a median factor of about 6,000, and by up to 10¹⁰ or more, nearly all too low, as were all 7 at attractive centres.", "barriers": "Missed. The cross-sections' own had a value for only 11, which missed by 0.02 eV on average, or as much as their size. Of the 16 classical barriers on the curves, 8 were under 0.1 eV, and the rest were 0.12 to 2.3 eV. So a high barrier or a small cross-section here doesn't show that the real capture is slow."}, "known_error": "A random sample, of 69 levels of 25 defects, was repeated in HSE06 in a cell about twice as large, at one k-point. In gaps over 2 eV the levels moved by 0.3% of the gap on average, the relaxation energies by 1.5% of their mean and the barriers by 5% of theirs. In narrower gaps those were 1.3%, 7% and 27%, the last mostly in a few cases. Cross-sections typically moved under twofold, but at worst by over 10⁵ (in Ge). By the later, fuller set of those repeats, about one in nine distances between the minima, and one in seven Huang–Rhys factors, moved by 10% or more. Searching 26 crossings in all coordinates changed their barriers by about 20% of their mean, and lowered 5 by over 0.1 eV. In a small cell, VASP's HSE06 repeated 172 sums of the two relaxation energies to 0.3% of their mean in the wider gaps, and to 0.5% in the narrower. In one more it ended in another electronic state, and was 55% higher. A barrier that rests on an extended curve is rough. Searching 61 defects again, with three times the random moves, found a lower state at 7 of their 183 stable charges (4%).", "definitions": "Q is the mass-weighted distance along the straight line from the higher charge's minimum (x = 0) to the lower's (x = 1). A charge's relaxation energy is its energy at the other's structure above its own minimum. Its phonon energy is from the cell's curvature along Q about that minimum, and its Huang–Rhys factor counts the phonons in its relaxation. A barrier on the curves is the least classical energy at which the two states meet, with the carrier at its band's edge. Tunnelling or a crossing off the line can make a real activation energy far lower, and a repulsive centre's field adds to it. Marcus's is (released − λ)²/4λ, for the mean relaxation energy λ, where the two are within twofold. A capture is inverted if it releases more than the final charge's relaxation energy. Light's energies are vertical ones, between the level and that band's edge. They're given where they lie in the gap and both charges keep the carrier on the defect, and don't show that it glows. A width is at half height, for a Gaussian. It takes one vibration along the line for all those in the cell, and so is narrower than they would give wherever soft and stiff ones both take part. A cross-section is for direct capture by many phonons alone, into one final structure, and is the coefficient over √(3kT/m), with the density-of-states mass. It leaves out capture through excited or hydrogen-like states, other vibrations, Auger capture and light, so a real one can be far larger. The carrier is taken to be in its band, though many oxides trap holes by themselves. A host's atom between the sites, with an empty site beside it, has sometimes just swung aside by about 1 Å, with its bonds whole. A small v is a vacancy.", "notes_with_values_in_HSE06_unless_they_name_another_method": ["Some of these results are doubtful; see the notes after them."], "band_gap_eV": {"HSE06": 0.79, "DD-r²SCAN": 0.7, "HISS": 1.06, "r²SCAN": 0.45}, "level_above_valence_band_eV": {"HSE06": 0.36, "DD-r²SCAN": 0.33, "HISS": 0.57, "r²SCAN": 0.2}, "distance_between_the_minima_u½Å": {"HSE06": 3.58, "DD-r²SCAN": 3.47, "HISS": 3.59, "r²SCAN": 3.48}, "longest_move_of_an_atom_Å": {"HSE06": 0.43, "DD-r²SCAN": 0.42, "HISS": 0.3, "r²SCAN": 0.49}, "states": [{"charge": 0, "net_spin_μB": 1, "structure_in_HSE06": "One N lies 0.47 Å from a 4-fold site of Ge, with 3 Ge at 1.97 Å.", "relaxation_is_a_rough_one_from_an_extended_curve_in": "HSE06, DD-r²SCAN and r²SCAN", "relaxation_energy_eV": {"HSE06": 0.38, "DD-r²SCAN": 0.35, "HISS": 0.39, "r²SCAN": 0.29}, "phonon_energy_meV": {"HSE06": 16, "DD-r²SCAN": 16, "HISS": 16, "r²SCAN": 15}, "Huang_Rhys_factor": {"HSE06": 24.0, "DD-r²SCAN": 22.0, "HISS": 24.0, "r²SCAN": 20.0}}, {"charge": -1, "net_spin_μB": 0, "structure_in_HSE06": "One N lies 0.90 Å from a 4-fold site of Ge, with 3 Ge at 1.93 Å.", "relaxation_energy_eV": {"HSE06": 0.27, "DD-r²SCAN": 0.24, "HISS": 0.33, "r²SCAN": 0.18}, "phonon_energy_meV": {"HSE06": 15, "DD-r²SCAN": 16, "HISS": 16, "r²SCAN": 16}, "Huang_Rhys_factor": {"HSE06": 17.0, "DD-r²SCAN": 15.0, "HISS": 21.0, "r²SCAN": 11.0}}], "electron_capture": {"reaction": "N_Ge(0) + e⁻ → N_Ge(-1)", "centre": "neutral", "energy_released_eV": {"HSE06": 0.43, "DD-r²SCAN": 0.37, "HISS": 0.49, "r²SCAN": 0.25}, "barrier_rests_on_an_extended_curve_in": "HISS", "barrier_on_the_curves_eV": {"HSE06": "not found, as the level stops moving", "DD-r²SCAN": "not found, as the level stops moving", "HISS": 0.03, "r²SCAN": "not found, as the level stops moving"}, "Marcus's_barrier_eV": {"HSE06": 0.01, "DD-r²SCAN": 0.01, "HISS": 0.01, "r²SCAN": 0.0}, "emitted_light_eV": {"HSE06": 0.16, "DD-r²SCAN": 0.13, "HISS": 0.17, "r²SCAN": 0.07}, "its_width_at_0_K_eV": {"HSE06": 0.09, "DD-r²SCAN": 0.08}, "absorbed_light_that_frees_the_carrier_eV": {"HISS": 0.89}, "no_cross_section": "No usable electron–phonon coupling was obtained."}, "hole_capture": {"reaction": "N_Ge(-1) + h⁺ → N_Ge(0)", "centre": "attractive", "energy_released_eV": {"HSE06": 0.36, "DD-r²SCAN": 0.33, "HISS": 0.57, "r²SCAN": 0.2}, "barrier_rests_on_an_extended_curve_in": "HSE06, DD-r²SCAN and HISS", "barrier_on_the_curves_eV": {"HSE06": 0.0, "DD-r²SCAN": 0.0, "HISS": 0.02, "r²SCAN": 0.01}, "Marcus's_barrier_eV": {"HSE06": 0.0, "DD-r²SCAN": 0.0, "HISS": 0.03, "r²SCAN": 0.0}, "emitted_light_eV": {"HISS": 0.18}, "absorbed_light_that_frees_the_carrier_eV": {"HSE06": 0.63, "DD-r²SCAN": 0.57, "HISS": 0.9, "r²SCAN": 0.37}, "direct_multiphonon_cross_section_at_300_K_cm²": {"HSE06": 6.9e-14, "DD-r²SCAN": 6.9e-14, "HISS": 5e-14, "r²SCAN": 4.1e-14}, "its_range_among_the_hybrids_in_decades": 0.1, "in_HSE06": {"coupling_eV_per_u½Å": 0.016, "coupling_taken_at": "N_Ge(0)", "Sommerfeld_factor_at_300_K": 3.2, "coefficient_at_300_K_cm³_per_s": 1.3e-06, "cross_section_cm²": {"150 K": 1.8e-13, "450 K": 4e-14}, "its_activation_energy_near_300_K_eV": -0.04}}, "agreement_between_methods": {"the_level_lies": {"in the gap's lower half": "HSE06, DD-r²SCAN and r²SCAN", "in the gap's upper half": "HISS"}, "the_electron's_capture_is": {"inverted": "HSE06, DD-r²SCAN, HISS and r²SCAN"}, "the_hole's_capture_is": {"not inverted": "HSE06, DD-r²SCAN and r²SCAN", "inverted": "HISS"}, "range_of_λ_among_the_hybrids_as_percent_of_its_mean": 20}, "atoms_in_HSE06": {"orbital_that_takes_the_carrier": "By Löwdin's projections at x = 0.5 and one k-point, which can make like atoms differ, it has 40% on Ge4 (mostly p) and 10% on N1 (mostly p), and 18% on the half of the atoms that is furthest from the defect.", "bonds_and_near_distances_that_change_most_Å_from_0_to_-1": ["Ge2–N1 1.968 → 1.929", "Ge3–N1 1.968 → 1.929", "Ge1–N1 1.968 → 1.930", "Ge7–Ge3 2.468 → 2.449", "Ge6–Ge2 2.468 → 2.449", "Ge1–Ge5 2.468 → 2.449"], "columns": "atom | place at x = 0, in Å from the defect's middle | move to x = 1, in Å | moments at x = 0 and 1, in μB", "nearest_atoms": ["N1 | 0.00 0.00 0.00 | -0.25 0.25 0.25 | 0.12 0.00", "Ge1 | -1.00 1.00 -1.37 | -0.03 0.03 0.04 | 0.02 0.00", "Ge2 | -1.00 -1.37 1.00 | -0.03 0.04 0.03 | 0.02 0.00", "Ge3 | 1.37 1.00 1.00 | -0.04 0.03 0.03 | 0.02 0.00", "Ge4 | 1.66 -1.66 -1.66 | -0.14 0.14 0.14 | 0.39 0.00", "Ge5 | -2.55 2.55 -0.23 | -0.03 0.03 0.00 | 0.00 0.00", "Ge6 | -2.55 -0.23 2.55 | -0.03 0.00 0.03 | 0.00 0.00", "Ge7 | 0.23 2.55 2.55 | 0.00 0.03 0.03 | 0.00 0.00", "Ge8 | 3.10 -0.31 -3.10 | -0.03 -0.10 0.03 | 0.05 0.00"]}, "curves_in_HSE06": {"columns": "x | Q in u½Å | the cell's energy in eV above its own minimum, of N_Ge(0) | of N_Ge(-1). Brackets mark a point that the curve leaves out, as one charge's electrons are changing their state there or before it, and a dash one that wasn't obtained.", "points": ["-2.56 | -9.17 | 2.581 | –", "-1.98 | -7.09 | 1.470 | (1.760)", "-1.28 | -4.59 | 0.575 | (0.906)", "-0.59 | -2.10 | 0.129 | 0.481", "0.00 | 0.00 | 0.000 | 0.270", "0.25 | 0.90 | 0.026 | 0.171", "0.50 | 1.79 | 0.101 | 0.083", "0.75 | 2.69 | 0.222 | 0.022", "1.00 | 3.58 | (0.370) | 0.000", "1.64 | 5.88 | (0.598) | 0.169", "2.18 | 7.82 | – | 0.633", "2.70 | 9.69 | – | 1.425", "3.23 | 11.57 | – | 2.604"]}, "host_crystal": {"primitive_cell_Å": ["0.0000 2.8289 -2.8289", "-2.8285 -2.8288 0.0000", "0.0000 2.8289 2.8289"], "supercell_matrix": [[3, 6, 3], [3, 0, 3], [3, 0, -3]], "nearest_image_Å": 17, "means_over_directions_in_HSE06": {"optical_permittivity": 15.36, "static_permittivity": 15.4}, "masses_of_one_band_and_valley_in_HSE06": {"electron": {"density_of_states": 0.21, "harmonic_mean": 0.12}, "hole": {"density_of_states": 0.39, "harmonic_mean": 0.077}}}, "notes_on_the_results": {"notes_with_values_in_HSE06_unless_they_name_another_method": ["This N_Ge(0) lies 0.05 eV above the lowest that was found at that charge. The level between the two charges' lowest states is at 0.40 eV from the valence band's edge.", "In HSE06, DD-r²SCAN and r²SCAN the level stops moving along the line before it reaches the conduction band. An excited state, which an extended curve may follow, or other motions could still take it there, so this doesn't show that electrons are captured slowly."]}, "run_times": ["HSE06 relaxation and search for lower electronic states in our DFT code, 2 runs (216 atoms): 51 to 61 s each on one H200.", "HSE06 relaxation and search for lower electronic states in our DFT code (216 atoms): 89 s on one H100.", "HSE06 in our DFT code: both charges' relaxations, the points of both curves, and the searches for lower electronic states (216 atoms): 497 s on one H200.", "HSE06 relaxation of the perfect supercell, and band edges in the primitive cell, in our DFT code (216 atoms): 23 s on one H200.", "HSE06 electron–phonon couplings with the band edges in our DFT code (216 atoms): 422 s on one H200.", "DD-r²SCAN in our DFT code: both charges' relaxations, the points of both curves, and the searches for lower electronic states (216 atoms): 657 s on one H200.", "DD-r²SCAN relaxation of the perfect supercell, and band edges in the primitive cell, in our DFT code (216 atoms): 24 s on one H200.", "HISS in our DFT code: both charges' relaxations, the points of both curves, and the searches for lower electronic states (216 atoms): 496 s on one H200.", "HISS relaxation of the perfect supercell, and band edges in the primitive cell, in our DFT code (216 atoms): 38 s on one H200.", "r²SCAN in our DFT code: both charges' relaxations, the points of both curves, and the searches for lower electronic states (216 atoms): 5,336 s on 32 vCPUs (AMD EPYC).", "r²SCAN relaxation of the perfect supercell, and band edges in the primitive cell, in our DFT code (216 atoms): 76 s on 32 vCPUs (AMD EPYC)."]}